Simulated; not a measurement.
{"material": "amorphous SiO₂/largely crystalline HfO₂ with an oxide layer of 75% Na and 25% Ti", "family": "dipole layers between amorphous silica and largely crystalline hafnia", "design": {"dopant": "Ti", "codopant": "Na", "share": 75}, "added_cations_1e14_per_cm2": {"Na": 5.44, "Ti": 1.81}, "method": "Learned potentials made this structure. NEP89 quenched the two films, and PET-MAD relaxed them, and then, with every mass set to 25 u, melted the middle of the stack at 5000 K, held it at 3200 K for 4.5 ps, cooled it to 1400 K in 9 ps and then to 100 K, and relaxed it. r²SCAN at 500 eV (PAW, Γ point, dipole correction) then relaxed it for up to 12 steps, towards 0.12 eV/Å. Atoms tagged 0 stayed where the potentials put them, and those tagged 2 moved as one body. The undoped stacks' and crystalline oxides' values were calculated beforehand in the DFT code, with the same PAW files. A threshold shift is the vacuum step of a blank, which is the same stack with a layer of HfO₂, less this stack's.", "check_against_measurements": "This method missed its check: for six elements, differences between mean shifts were 0.32 V off, where 0.25 was allowed and predicting no change gives 0.44. That supports a large change's direction, and not its size. The other quantities are unchecked. No measured shift was compared for Na. Measured with Ti alone, in other stacks: about +0.25 V for 1 nm of its oxide (Maeng et al., Applied Physics Letters 96, 082905, 2010).", "limits": "There is no silicon channel, gate metal or fixed charge, and the layer was put at the interface by hand. The potentials have no explicit long-range electrostatics. PET-MAD's energies favour large dipoles more than r²SCAN's do, so it probably exaggerates differences between layers. The slab's free faces can set its gap. The melt's height is fixed by an assumed volume for each oxide, which the added thickness mostly repeats.", "note": "This is one small glass. Its step scatters from glass to glass by 0.6 to 1.2 V, depending on the layer, so only the mean of many is a prediction. A state's shares are as the DFT code divides it among the atoms, and another division would give other shares.", "zero_of_the_shifts": "The blank only adds HfO₂ to HfO₂, which should shift nothing, yet its vacuum step lies 0.26 ± 0.05 V from that of the stack with no layer, for an unknown cause. So the zero of these shifts is unsure by about that much, and those from the blank were mostly more negative than the measured ones.", "threshold_shift_of_all_cells_V": {"mean": -1.309, "standard_error": 0.075, "cells": 128, "mean_from_the_stack_with_no_layer": -1.045}, "r2SCAN": {"vacuum_step_hafnia_less_silica_eV": -0.509, "slab_gap_eV": 3.493, "highest_filled_state_shares": {"Si": 0.06, "O": 0.93, "Hf": 0.0, "Ti": 0.0, "Na": 0.01}, "lowest_empty_state_shares": {"Si": 0.02, "O": 0.2, "Hf": 0.0, "Ti": 0.77, "Na": 0.01}, "threshold_shift_V": -1.466, "largest_force_left_eV_per_angstrom": 0.09, "dopants": {"Na": {"effective_coordination_number": 4.12, "oxygen_bond_angstrom": 2.374, "share_of_its_oxygens_on_Si": 0.57, "share_of_its_oxygens_on_Hf": 0.54}, "Ti": {"effective_coordination_number": 4.25, "oxygen_bond_angstrom": 1.836, "share_of_its_oxygens_on_Si": 0.67, "share_of_its_oxygens_on_Hf": 0.33}}, "Si_O_Si_bridges": 42, "oxygens_on_one_Si": 12, "O_O_bonds": 0}, "structure_from_the_learned_potentials": {"cell_angstrom": [10.5, 10.5, 28.0], "elements": "Si Si O O O Si O Si Si O O Si O O Si O O O O O O Si O O Si Si Si Si O O O Si O O O O Si O Si O O O O O Si O O O Si O O Si O Si O O Si O O O Si O Si O O O O O Si O Si O O O O Hf O Hf O Hf O O Hf O Hf Hf O O Hf O O O Hf O Hf O Hf O O O Hf O Hf O Hf Hf O Hf O O O O O O O O O O O O Hf O O O O Hf Hf O O Hf O O O Hf Hf Hf O Hf O O Hf O O O O O Ti Na Na Na O O Na O O Na Na O Ti", "tags": "011011000100011110110110101111011001110111111100100100111010000011000100212111112222122221121212211111221112212111212121221212121222212221112211111111111111111", "positions_angstrom": [[5.265, 9.789, 6.092], [7.603, 5.697, 9.184], [1.227, 8.792, 12.939], [4.364, 3.748, 6.497], [8.75, 5.316, 10.277], [10.349, 3.24, 12.701], [2.082, 4.79, 7.148], [4.171, 7.804, 8.106], [0.012, 1.104, 6.819], [3.683, 9.598, 11.75], [4.382, 6.175, 7.825], [0.307, 8.926, 5.828], [2.952, 1.602, 7.302], [3.36, 2.23, 15.522], [9.075, 8.429, 11.264], [1.258, 2.664, 13.27], [6.953, 5.889, 13.046], [5.263, 8.869, 7.47], [9.041, 2.236, 12.723], [7.762, 0.885, 14.496], [6.665, 4.502, 8.618], [3.922, 8.074, 11.296], [1.824, 2.941, 9.046], [0.81, 10.486, 5.931], [9.214, 0.392, 15.206], [8.231, 9.89, 6.065], [0.426, 10.149, 12.728], [6.623, 6.921, 11.813], [3.837, 1.658, 11.917], [1.42, 0.578, 11.832], [0.596, 0.721, 8.317], [7.225, 5.142, 14.552], [10.426, 3.379, 11.069], [3.448, 6.298, 5.456], [4.139, 8.991, 5.166], [7.558, 8.275, 11.844], [2.95, 0.461, 11.333], [7.528, 2.301, 9.98], [2.056, 1.378, 8.635], [2.794, 7.033, 11.706], [9.254, 8.299, 9.665], [1.305, 6.518, 14.186], [6.61, 6.49, 10.244], [5.888, 5.039, 15.466], [10.272, 4.775, 10.237], [6.233, 2.146, 12.819], [1.498, 8.148, 5.037], [10.365, 4.466, 8.624], [7.668, 2.22, 13.571], [6.758, 9.815, 5.406], [2.825, 8.132, 7.247], [6.322, 3.119, 9.477], [8.307, 6.558, 7.917], [2.994, 7.885, 5.64], [4.107, 8.032, 9.683], [2.862, 0.53, 9.715], [4.936, 2.844, 12.135], [8.932, 0.849, 6.456], [9.626, 9.897, 11.718], [9.318, 9.075, 5.138], [3.603, 5.219, 6.717], [0.397, 2.699, 6.709], [4.455, 2.186, 7.104], [5.073, 0.924, 6.267], [5.282, 3.604, 10.747], [0.901, 5.718, 10.858], [5.297, 2.321, 8.503], [10.45, 8.149, 7.246], [1.056, 3.74, 7.817], [5.174, 7.52, 12.144], [9.045, 8.014, 8.076], [8.076, 9.159, 7.498], [2.13, 5.695, 22.904], [7.293, 9.868, 17.373], [9.126, 5.695, 22.9], [9.104, 8.498, 17.449], [5.69, 4.669, 19.152], [3.816, 6.165, 18.79], [5.617, 7.241, 19.301], [7.482, 0.614, 18.863], [9.119, 2.885, 22.96], [2.125, 0.444, 22.91], [0.377, 1.736, 22.538], [0.381, 0.483, 20.954], [8.972, 3.141, 17.63], [9.132, 9.574, 21.44], [9.131, 0.446, 22.911], [0.376, 3.209, 21.151], [3.878, 6.985, 22.536], [9.165, 4.499, 19.312], [4.236, 10.072, 17.185], [5.628, 8.134, 22.963], [7.445, 6.048, 18.871], [5.623, 0.444, 22.896], [5.646, 8.588, 17.796], [7.386, 0.477, 20.953], [2.129, 4.322, 21.432], [9.213, 7.077, 19.052], [2.012, 6.987, 18.852], [4.279, 2.444, 18.029], [5.71, 3.848, 17.313], [4.171, 7.398, 17.171], [9.123, 4.32, 21.434], [7.364, 5.731, 20.954], [0.363, 5.861, 18.739], [3.713, 0.627, 18.743], [9.793, 7.311, 12.148], [5.621, 4.324, 21.436], [2.13, 2.887, 22.96], [7.272, 7.382, 17.326], [2.128, 8.137, 22.962], [1.972, 4.37, 15.416], [2.162, 9.915, 19.353], [6.988, 2.202, 17.658], [7.382, 8.455, 21.151], [9.266, 1.758, 19.011], [5.623, 5.692, 22.914], [9.046, 9.744, 19.277], [3.866, 0.475, 20.948], [8.535, 5.912, 15.117], [5.629, 9.566, 21.433], [5.62, 2.885, 22.96], [10.416, 0.353, 14.077], [3.879, 8.451, 21.143], [8.987, 9.33, 15.54], [3.873, 1.735, 22.53], [2.438, 3.401, 17.328], [3.875, 3.199, 21.135], [3.885, 4.829, 17.217], [7.377, 6.984, 22.538], [0.381, 8.455, 21.141], [0.382, 5.732, 20.949], [7.37, 3.205, 21.141], [0.4, 0.395, 18.821], [0.381, 6.988, 22.532], [2.13, 9.573, 21.434], [3.882, 5.728, 20.952], [0.049, 5.465, 15.341], [4.109, 3.859, 13.109], [0.205, 4.235, 17.152], [7.374, 1.738, 22.532], [9.133, 8.135, 22.963], [1.825, 1.662, 18.16], [2.105, 4.436, 19.133], [7.643, 3.555, 14.464], [10.09, 4.556, 13.544], [1.097, 6.98, 12.477], [5.362, 0.776, 15.578], [3.121, 4.94, 10.634], [9.354, 1.355, 10.392], [5.608, 10.128, 19.331], [10.472, 6.864, 16.854], [8.424, 7.868, 14.059], [9.51, 1.572, 16.297], [0.291, 9.61, 17.4], [3.891, 6.118, 15.243], [2.203, 8.557, 17.156], [7.612, 4.641, 17.376], [2.712, 3.203, 14.223]]}, "structure_after_r2SCAN": {"cell_angstrom": [10.5, 10.5, 28.0], "elements": "Si Si O O O Si O Si Si O O Si O O Si O O O O O O Si O O Si Si Si Si O O O Si O O O O Si O Si O O O O O Si O O O Si O O Si O Si O O Si O O O Si O Si O O O O O Si O Si O O O O Hf O Hf O Hf O O Hf O Hf Hf O O Hf O O O Hf O Hf O Hf O O O Hf O Hf O Hf Hf O Hf O O O O O O O O O O O O Hf O O O O Hf Hf O O Hf O O O Hf Hf Hf O Hf O O Hf O O O O O Ti Na Na Na O O Na O O Na Na O Ti", "tags": "011011000100011110110110101111011001110111111100100100111010000011000100212111112222122221121212211111221112212111212121221212121222212221112211111111111111111", "positions_angstrom": [[5.265, 9.789, 6.092], [7.586, 5.709, 9.165], [1.194, 8.854, 12.842], [4.364, 3.748, 6.497], [8.716, 5.333, 10.268], [10.316, 3.308, 12.637], [2.082, 4.79, 7.148], [4.171, 7.804, 8.106], [0.012, 1.104, 6.819], [3.647, 9.627, 11.742], [4.382, 6.175, 7.825], [0.307, 8.926, 5.828], [2.952, 1.602, 7.302], [3.351, 2.304, 15.389], [9.043, 8.472, 11.234], [1.181, 2.669, 13.224], [6.937, 5.903, 12.922], [5.263, 8.869, 7.47], [8.989, 2.339, 12.64], [7.71, 0.942, 14.368], [6.665, 4.502, 8.618], [3.882, 8.102, 11.285], [1.826, 2.94, 9.04], [0.81, 10.486, 5.931], [9.163, 0.462, 15.083], [8.231, 9.89, 6.065], [0.389, 10.208, 12.641], [6.591, 6.968, 11.732], [3.806, 1.696, 11.898], [1.384, 0.623, 11.731], [0.596, 0.721, 8.317], [7.192, 5.203, 14.452], [10.445, 3.425, 11.013], [3.448, 6.298, 5.456], [4.139, 8.991, 5.166], [7.507, 8.332, 11.753], [2.934, 0.492, 11.303], [7.479, 2.328, 10.038], [2.056, 1.378, 8.635], [2.77, 7.056, 11.703], [9.276, 8.304, 9.65], [1.306, 6.628, 14.16], [6.574, 6.538, 10.166], [5.82, 5.09, 15.301], [10.249, 4.827, 10.214], [6.163, 2.296, 12.804], [1.498, 8.148, 5.037], [10.365, 4.466, 8.624], [7.626, 2.31, 13.5], [6.758, 9.815, 5.406], [2.825, 8.132, 7.247], [6.293, 3.14, 9.48], [8.307, 6.558, 7.917], [2.994, 7.885, 5.64], [4.067, 8.055, 9.673], [2.9, 0.536, 9.686], [4.86, 2.928, 12.084], [8.932, 0.849, 6.456], [9.579, 9.954, 11.655], [9.318, 9.075, 5.138], [3.603, 5.219, 6.717], [0.397, 2.699, 6.709], [4.455, 2.186, 7.104], [5.073, 0.924, 6.267], [5.213, 3.656, 10.685], [0.852, 5.811, 10.804], [5.297, 2.321, 8.503], [10.45, 8.149, 7.246], [1.056, 3.74, 7.817], [5.155, 7.564, 12.107], [9.045, 8.014, 8.076], [8.076, 9.159, 7.498], [2.068, 5.805, 22.731], [7.229, 9.986, 17.193], [9.064, 5.805, 22.728], [9.056, 8.6, 17.307], [5.616, 4.779, 19.0], [3.769, 6.271, 18.628], [5.561, 7.358, 19.141], [7.421, 0.712, 18.693], [9.057, 2.996, 22.787], [2.063, 0.554, 22.737], [0.315, 1.846, 22.365], [0.319, 0.593, 20.781], [8.893, 3.242, 17.475], [9.07, 9.684, 21.268], [9.069, 0.556, 22.739], [0.314, 3.319, 20.979], [3.816, 7.095, 22.363], [9.096, 4.605, 19.145], [4.177, 10.166, 17.021], [5.565, 8.245, 22.79], [7.386, 6.155, 18.708], [5.561, 0.554, 22.724], [5.59, 8.683, 17.631], [7.324, 0.588, 20.781], [2.067, 4.432, 21.26], [9.149, 7.183, 18.9], [1.956, 7.07, 18.689], [4.211, 2.541, 17.892], [5.636, 3.936, 17.175], [4.129, 7.489, 17.0], [9.061, 4.43, 21.261], [7.302, 5.841, 20.781], [0.298, 5.962, 18.59], [3.646, 0.708, 18.571], [9.73, 7.368, 12.156], [5.559, 4.435, 21.264], [2.068, 2.997, 22.788], [7.218, 7.484, 17.158], [2.066, 8.247, 22.789], [1.902, 4.422, 15.305], [2.093, 10.011, 19.177], [6.916, 2.298, 17.502], [7.32, 8.565, 20.978], [9.201, 1.865, 18.844], [5.561, 5.803, 22.742], [8.986, 9.848, 19.1], [3.804, 0.586, 20.776], [8.488, 6.001, 14.998], [5.566, 9.676, 21.26], [5.558, 2.995, 22.788], [10.385, 0.427, 13.978], [3.817, 8.561, 20.97], [8.928, 9.397, 15.391], [3.811, 1.846, 22.357], [2.377, 3.501, 17.206], [3.813, 3.309, 20.962], [3.824, 4.928, 17.068], [7.315, 7.094, 22.365], [0.319, 8.565, 20.968], [0.32, 5.842, 20.776], [7.308, 3.315, 20.969], [0.344, 0.497, 18.644], [0.319, 7.099, 22.359], [2.067, 9.683, 21.262], [3.82, 5.838, 20.779], [0.004, 5.563, 15.238], [3.99, 3.978, 12.97], [0.126, 4.331, 17.005], [7.311, 1.848, 22.359], [9.071, 8.245, 22.791], [1.766, 1.743, 17.964], [2.027, 4.52, 18.982], [7.666, 3.624, 14.429], [10.098, 4.676, 13.408], [1.048, 7.038, 12.446], [5.353, 0.896, 15.516], [3.062, 4.987, 10.667], [9.337, 1.41, 10.346], [5.548, 10.228, 19.158], [10.419, 6.966, 16.719], [8.263, 7.952, 13.973], [9.449, 1.65, 16.16], [0.231, 9.717, 17.22], [3.818, 6.205, 15.087], [2.133, 8.631, 16.953], [7.531, 4.741, 17.227], [2.648, 3.266, 14.124]]}, "run_times": ["melt and quench of 2 cells with the learned potential PET-MAD, 64 runs (159 atoms): 2,550 to 6,234 s each on 4 vCPUs (AMD EPYC, Intel Xeon).", "r²SCAN relaxation, 128 runs (159 atoms): 99 to 938 s each on 16 vCPUs (AMD EPYC, Intel Xeon).", "HSE06 single point, 4 runs (159 atoms): 542 to 815 s each on 16 vCPUs (AMD EPYC, Intel Xeon)."]}